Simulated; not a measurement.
{"formula": "La4NiAl3O12", "space_group": "I4/mmm", "property": "band gap", "method": {"name": "HSE06, without phonons or spin–orbit coupling", "program": "dft", "known_error": "In our tests on 44 magnetic insulators of 3d metals, HSE06 missed the measured gap, mostly an edge of absorption, by 0.7 eV on average, and was usually too wide."}, "notes": ["The remaining notes are on the crystal's structure and ground state.", "r²SCAN+U can choose the wrong magnetic order, or give one to a crystal that really has none.", "With a U, an order of the d orbitals can distort a crystal far more than it really does."], "caution": "The crystal's structure or ground state is in some doubt; see the notes after the results.", "structure": {"cell": {"a": 7.637, "c": 7.517}, "sites": [["La", "8f", 0.25, 0.25, 0.25], ["Ni", "2a", 0, 0, 0], ["Al", "2b", 0, 0, 0.5], ["Al", "4c", 0, 0.5, 0], ["O", "4d", 0, 0.5, 0.25], ["O", "4e", 0, 0, 0.2464], ["O", "8i", 0.2571, 0, 0], ["O", "8j", 0.253, 0.5, 0]], "relaxed_in": "r²SCAN+U (U = 2.4 eV on Ni)", "starting_structure": "a calculated one from the Alexandria database"}, "values": {"band_gap_eV": 2.24, "gap_type": null, "least_direct_gap_eV": null, "sizes_of_the_largest_moments_within_atomic_spheres_μB": {"Ni": 0.86}}, "ground_state": {"method": "r²SCAN+U", "program": "dft", "energy_above_hull_meV_per_atom": 34, "band_gap_eV": 0.73, "magnetic_order": "antiferromagnetic", "kind_of_order_is_decided_in_this_method": false}, "notes_on_the_results": {"notes": ["Whether the gap is direct is left open, since the calculated cell, of 40 atoms, is nearly 8 copies of a smaller one, whose bands it folds together.", "The remaining notes are on the crystal's structure and ground state.", "The crystal's relaxation began in space group Im-3m with 20 atoms in the primitive cell, and didn't keep that symmetry.", "The magnetic order is undecided, since the lowest states are too close to rank with confidence."]}, "run_times": {"this_property": ["HSE06 single point with band energies (40 atoms, 3×3×3 k-mesh, bands at 5 k-points, spin-polarised): 52 s on 32 vCPUs (AMD EPYC)."]}}